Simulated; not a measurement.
{"material": "GaN with Mg on 16.7% of the cation sites and Zr on 16.7% of the cation sites, as a (0001) film at 0% biaxial strain", "series": ["GaN with 8 Mg on cation sites and 8 X on cation sites, in a cell of 48 formula units, as a film at 0% strain: the element X changes", "GaN with n Mg on cation sites and n Zr on cation sites, in a cell of 48 formula units, as a film at 0% strain: the number n changes", "GaN with 8 X on cation sites and 8 Zr on cation sites, in a cell of 48 formula units, as a film at 0% strain: the element X changes", "GaN with 8 Mg on cation sites and 8 Zr on cation sites, in a cell of 48 formula units, as a film: the strain changes"], "method": "Plane-wave PAW DFT in our DFT code, with static nuclei, in a neutral periodic cell of 48 formula units, Ga32Mg8Zr8N48. Structures were searched with the learned potential PET-MAD, which also proposed the steps, and relaxed on r²SCAN+rVV10's forces at the k-point (¼, ¼, ¼). Values in r²SCAN, PBEsol and LDA are each relaxed again in that functional, on its own lattice, and HSE06's are single points on the r²SCAN+rVV10 structures. Energies, gaps and charges are taken on four k-points that include Γ, after a search for lower electronic states, which also tries spin in the main method, and in the others if the gap is narrow. A gap is between the last filled and the first empty level there, a defect's included. The smooth cutoff is centred at 570 eV, or 510 eV in HSE06. The film is a bulk cell with no surfaces, whose plane is held at this strain from the same composition's stress-free wurtzite phase (positive is tensile). Its height is free. The cations are in one fixed quasi-random arrangement. VASP 6.6.1 repeated the r²SCAN+rVV10 points at (¼, ¼, ¼) and 600 eV. Coordinations are Hoppe's effective ones, with their weighted bond lengths. The layered structure is the wurtzite's own cell, relaxed with each column's mean buckling held at zero, so it needn't be a minimum. Two cells' levels are lined up by the mean electrostatic potential at their N atoms. There is no vibrational, surface or interface energy.", "known_errors": ["The checks against measurements give mean differences, for r²SCAN+rVV10 unless another method is named. Our marks were set beforehand. A value's is in brackets, and changes between compositions or stresses have to be within 50% of their size, with 80% going the right way.", "The lattice constant a, against AlScN and GaScN films: 0.8% off on 13 values (mark 1%); the changes are 31% off; 9 of 9 go the right way. This met our marks.", "The ratio c/a, against AlScN, AlBN, GaScN and ZnMgO films: 0.9% off on 20 values (mark 1.5%); the changes are 33% off; 12 of 12 go the right way. This met our marks.", "The HSE06 gap, against AlScN, AlBN, AlYN and ZnMgO films: 12% off on 13 values (mark 10%); the changes are 39% off; 7 of 8 go the right way. This missed our marks.", "The dopant's share past which rock salt is lower than wurtzite, against where it first appears in films: 33% off on 4 values (mark 25%). This missed our marks. It's 49% against 35 to 40% in AlScN, 37% against 58% in ZnMgO, and 19% against 30% in AlCrN.", "Other dopants weren't checked, nor the effects of vacancies or strain.", "VASP's r²SCAN+rVV10 differs by 1% on 7 energies (of 339 meV per formula unit on average).", "In undoped crystals, on 33 energies (of 350 meV per formula unit on average), the differences from the RPA are 3% for r²SCAN+rVV10, 5% for r²SCAN, 9% for PBEsol, 6% for LDA and 4% for HSE06.", "A doped cell's stress-free phases are searched twice, the second time harder. So a lower form may remain.", "Another quasi-random arrangement of the dopants changed 36 energies between phases by 5% on average, and 27 meV per formula unit at most."], "energy_over_the_wurtzite_phase_meV_per_formula_unit": {"layered hexagonal (held flat)": {"r²SCAN+rVV10": 333.8, "r²SCAN": 335.4, "PBEsol": 314.1, "LDA": 325.9, "HSE06": 336.8, "r²SCAN+rVV10 in VASP": 339.7, "methods_agree_on_the_sign": "yes"}}, "lowest_of_these": {"r²SCAN+rVV10": "wurtzite", "r²SCAN": "wurtzite", "PBEsol": "wurtzite", "LDA": "wurtzite", "HSE06": "wurtzite", "r²SCAN+rVV10 in VASP": "wurtzite"}, "changes": {"from": "GaN with Mg on 16.7% of the cation sites and Zr on 16.7% of the cation sites, stress-free", "the layered hexagonal (held flat) phase's energy over the wurtzite phase's, in meV per formula unit": {"r²SCAN+rVV10": 104.4, "r²SCAN": 96.3, "PBEsol": 103.2, "LDA": 111.0, "HSE06": 103.6, "methods_agree_on_the_sign": "yes"}, "the wurtzite phase's gap, in eV": {"r²SCAN+rVV10": 0.0, "r²SCAN": 0.0, "PBEsol": 0.0, "LDA": 0.0, "HSE06": 0.0, "methods_agree_on_the_sign": "too close to tell"}, "the wurtzite phase's last filled and first empty levels, in eV": {"HSE06": [0.0, 0.0]}}, "phases": {"wurtzite": {"search": "PET-MAD relaxed 17 starts, of which 17 kept this phase, and r²SCAN+rVV10 refined 1.", "r²SCAN+rVV10": {"a_A": 3.287, "c_A": 5.208, "c_over_a": 1.585, "mean_u": 0.3843, "least_and_most_buckling_of_a_column_A": [0.44, 0.68], "volume_per_cation_site_A3": 24.36, "by_element": {"Ga": {"coordination": 3.9, "bond_A": 1.956, "bader_charge_e": 1.64}, "Mg": {"coordination": 4.0, "bond_A": 2.064, "bader_charge_e": 1.7}, "Zr": {"coordination": 3.9, "bond_A": 2.064, "bader_charge_e": 2.29}, "N": {"coordination": 3.9, "bond_A": 1.988, "bader_charge_e": -1.76}}, "mean_stress_in_the_plane_GPa": 0.0}, "r²SCAN": {"a_A": 3.293, "c_A": 5.224}, "PBEsol": {"a_A": 3.29, "c_A": 5.216}, "LDA": {"a_A": 3.26, "c_A": 5.166}, "gap_eV": {"r²SCAN+rVV10": 2.15, "r²SCAN": 2.15, "PBEsol": 1.69, "LDA": 1.84, "HSE06": 2.94}}, "layered hexagonal (held flat)": {"r²SCAN+rVV10": {"a_A": 3.287, "c_A": 4.896, "c_over_a": 1.49, "mean_u": 0.5, "least_and_most_buckling_of_a_column_A": [0.0, 0.0], "volume_per_cation_site_A3": 22.9, "by_element": {"Ga": {"coordination": 3.2, "bond_A": 1.873, "bader_charge_e": 1.68}, "Mg": {"coordination": 3.5, "bond_A": 1.996, "bader_charge_e": 1.7}, "Zr": {"coordination": 4.0, "bond_A": 2.047, "bader_charge_e": 2.3}, "N": {"coordination": 3.3, "bond_A": 1.914, "bader_charge_e": -1.78}}, "mean_stress_in_the_plane_GPa": -18.2}, "r²SCAN": {"a_A": 3.293, "c_A": 4.938}, "PBEsol": {"a_A": 3.29, "c_A": 4.896}, "LDA": {"a_A": 3.26, "c_A": 4.84}, "gap_eV": {"r²SCAN+rVV10": 1.78, "r²SCAN": 1.84, "PBEsol": 1.45, "LDA": 1.39, "HSE06": 2.51}, "last_filled_and_first_empty_levels'_shifts_from_the_wurtzite_phase_eV": {"HSE06": [0.51, 0.08]}}}, "r²SCAN+rVV10_structure_of_the_wurtzite_phase": {"cell_A": [[9.86, 0.0, 0.0], [0.0, 11.386, 0.0], [0.0, 0.0, 10.417]], "fractional_positions": {"Ga": "0.9934 0.0072 0.9975; 0.1682 0.2413 0.0017; 0.0036 0.1616 0.2503; 0.9947 0.0053 0.5026; 0.1625 0.2482 0.5034; 0.0000 0.1692 0.7497; 0.1692 0.4098 0.7478; 0.9954 0.6718 0.2568; 0.1633 0.9293 0.2515; 0.9972 0.4960 0.5125; 0.9908 0.6676 0.7461; 0.1676 0.9307 0.7504; 0.3292 0.1657 0.2564; 0.5031 0.4045 0.2549; 0.5050 0.2436 0.5087; 0.3371 0.4949 0.0039; 0.5057 0.7547 0.9904; 0.5030 0.9275 0.2554; 0.5108 0.7586 0.5093; 0.4977 0.9153 0.7508; 0.8317 0.2397 0.9952; 0.6668 0.1572 0.2553; 0.6686 0.9974 0.5035; 0.8328 0.2438 0.5057; 0.6678 0.1618 0.7453; 0.8267 0.4115 0.7475; 0.6591 0.5011 0.9920; 0.8341 0.9236 0.2530; 0.6723 0.5001 0.5107; 0.8308 0.7554 0.5061; 0.6690 0.6683 0.7524; 0.8357 0.9220 0.7540", "Mg": "0.1663 0.4079 0.2488; 0.3374 0.0015 0.0001; 0.3376 0.0055 0.4959; 0.3327 0.1616 0.7421; 0.5024 0.4154 0.7453; 0.3401 0.6646 0.7589; 0.6689 0.9941 0.9956; 0.8274 0.7591 0.9950", "Zr": "0.9980 0.4951 0.9869; 0.1566 0.7619 0.9849; 0.1656 0.7585 0.5102; 0.5011 0.2476 0.9926; 0.3334 0.6703 0.2301; 0.3340 0.4940 0.4952; 0.8348 0.4084 0.2512; 0.6705 0.6698 0.2464", "N": "0.9975 0.0016 0.1888; 0.1638 0.2394 0.1881; 0.9969 0.1676 0.4385; 0.1535 0.4156 0.4457; 0.9990 0.0053 0.6884; 0.1565 0.2519 0.6880; 0.9999 0.1723 0.9385; 0.1772 0.4109 0.9413; 0.9969 0.5093 0.1873; 0.1529 0.7589 0.1922; 0.9936 0.6622 0.4468; 0.1533 0.9221 0.4377; 0.9972 0.4982 0.7028; 0.1586 0.7542 0.7092; 0.9912 0.6642 0.9329; 0.1578 0.9315 0.9377; 0.3338 0.0004 0.2036; 0.5030 0.2435 0.1973; 0.3328 0.1827 0.4417; 0.5175 0.4116 0.4420; 0.3339 0.9878 0.6890; 0.5103 0.2446 0.6914; 0.3289 0.1713 0.9413; 0.4975 0.4235 0.9444; 0.3441 0.4923 0.1989; 0.5050 0.7628 0.1861; 0.3404 0.6739 0.4353; 0.5117 0.9131 0.4396; 0.3237 0.4973 0.6863; 0.5096 0.7491 0.6911; 0.3337 0.6638 0.9701; 0.4993 0.9089 0.9351; 0.6687 0.9991 0.1960; 0.8333 0.2380 0.1869; 0.6701 0.1638 0.4423; 0.8346 0.4143 0.4496; 0.6693 0.9973 0.6897; 0.8339 0.2487 0.6909; 0.6743 0.1654 0.9325; 0.8197 0.4083 0.9421; 0.6621 0.4929 0.1869; 0.8403 0.7574 0.1975; 0.6706 0.6650 0.4453; 0.8353 0.9171 0.4425; 0.6764 0.5060 0.6929; 0.8328 0.7538 0.6920; 0.6618 0.6620 0.9435; 0.8442 0.9230 0.9352"}}, "run_times": ["one phase's search with PET-MAD, and its r²SCAN+rVV10 relaxations in our DFT code, 2 runs (96 atoms): 155 to 225 s each on 8 vCPUs (AMD EPYC).", "one phase's r²SCAN+rVV10 relaxations in our DFT code as a clamped film, with starts and steps from PET-MAD (96 atoms): 110 s on 8 vCPUs (AMD EPYC).", "one route's r²SCAN+rVV10 relaxations and elastic bands in our DFT code, with starts and steps from PET-MAD (96 atoms): 947 s on 8 vCPUs (AMD EPYC 9755).", "r²SCAN+rVV10 single points in our DFT code, with a search for lower electronic states and Bader charges (96 atoms): 904 s on 8 vCPUs (AMD EPYC 9755).", "the phases, bands and saddle relaxed again in r²SCAN, in our DFT code, with steps from PET-MAD (96 atoms): 631 s on 8 vCPUs (AMD EPYC 9755).", "r²SCAN single points in our DFT code, with a search for lower electronic states (96 atoms): 382 s on 8 vCPUs (AMD EPYC 9755).", "the phases, bands and saddle relaxed again in PBEsol, in our DFT code, with steps from PET-MAD (96 atoms): 755 s on 8 vCPUs (AMD EPYC 9755).", "PBEsol single points in our DFT code, with a search for lower electronic states (96 atoms): 84 s on 8 vCPUs (AMD EPYC 9755).", "the phases, bands and saddle relaxed again in LDA, in our DFT code, with steps from PET-MAD (96 atoms): 534 s on 8 vCPUs (AMD EPYC 9755).", "LDA single points in our DFT code, with a search for lower electronic states (96 atoms): 79 s on 8 vCPUs (AMD EPYC 9755).", "HSE06 single points in our DFT code, with a search for lower electronic states (96 atoms): 31 s on one H100."]}